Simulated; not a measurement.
{"series": "A free film of polar orthorhombic (Pca2₁) HfO2 with (001) faces, 6 layers of cations thick, at its crystal's own lattice, with n × (O replaced by NH) on each face of the cell", "what_changes": "the number n", "about": "These values are gathered from the members' own records, and the series may have further members that aren't given here. A pair of members is compared in the methods that have both. The methods disagree on it if two put it in opposite orders, each by more than any stated margin, and it's otherwise too close to tell if one is within that margin. Signs are counted likewise. A percentage is null where the mean size is within the margin. Agreement between methods doesn't show that they're right.", "quantities": [{"quantity": "the film's energy over the compound's usual crystal, against free NH3 and H2O at 0 K, in meV per cation", "methods_and_checks": ["Single points, in VASP unless another code is named, on r²SCAN+rVV10 structures that the learned potential PET-MAD searched, at 0 K with static nuclei. One-shot HSE06 is HSE06's energy and levels on r²SCAN+rVV10's orbitals, without self-consistency. It hasn't been checked against measurements. A search with twice the effort, from another seed, found a lower form, by over 0.02 J/m², in 3 of 34 films with an ending or moved ions that keep their phase. The largest gain was 0.09 J/m², or 8% of their mean surface energy. The records give the forms so found, but a film with no such start may have missed as much."], "members": [{"member": "n = 1", "note": "It has left its phase, as it was cut, and its middle fits the monoclinic (P2₁/c) crystal.", "r²SCAN+rVV10": 736.5, "r²SCAN": 671.9, "PBEsol": 636.2, "LDA": 706.2, "one-shot HSE06": 619.0, "HSE06": 617.3}, {"member": "n = 2", "note": "It has left its phase, as it was cut, and its middle fits the monoclinic (P2₁/c) crystal.", "r²SCAN+rVV10": 909.5, "r²SCAN": 853.7, "PBEsol": 781.7, "LDA": 845.7, "one-shot HSE06": 780.0, "HSE06": 778.0}], "agreement": {"margin": 3.0, "all methods": {"on_each_member's_sign": {"agree": 2, "disagree": 0}, "on_each_pair's_order": {"agree": 1, "disagree": 0}}, "r²SCAN against r²SCAN+rVV10": {"on_each_member's_sign": {"agree": 2, "disagree": 0}, "on_each_pair's_order": {"agree": 1, "disagree": 0}, "mean_difference": -60.2, "mean_absolute_difference_as_percent_of_the_mean_size": 7.3, "mean_absolute_difference_in_changes_between_members_as_percent_of_their_mean_size": 5.1}, "PBEsol against r²SCAN+rVV10": {"on_each_member's_sign": {"agree": 2, "disagree": 0}, "on_each_pair's_order": {"agree": 1, "disagree": 0}, "mean_difference": -114.0, "mean_absolute_difference_as_percent_of_the_mean_size": 13.9, "mean_absolute_difference_in_changes_between_members_as_percent_of_their_mean_size": 15.9}, "LDA against r²SCAN+rVV10": {"on_each_member's_sign": {"agree": 2, "disagree": 0}, "on_each_pair's_order": {"agree": 1, "disagree": 0}, "mean_difference": -47.0, "mean_absolute_difference_as_percent_of_the_mean_size": 5.7, "mean_absolute_difference_in_changes_between_members_as_percent_of_their_mean_size": 19.4}, "one-shot HSE06 against r²SCAN+rVV10": {"on_each_member's_sign": {"agree": 2, "disagree": 0}, "on_each_pair's_order": {"agree": 1, "disagree": 0}, "mean_difference": -124.0, "mean_absolute_difference_as_percent_of_the_mean_size": 15.0, "mean_absolute_difference_in_changes_between_members_as_percent_of_their_mean_size": 6.9}, "HSE06 against r²SCAN+rVV10": {"on_each_member's_sign": {"agree": 2, "disagree": 0}, "on_each_pair's_order": {"agree": 1, "disagree": 0}, "mean_difference": -125.0, "mean_absolute_difference_as_percent_of_the_mean_size": 15.2, "mean_absolute_difference_in_changes_between_members_as_percent_of_their_mean_size": 7.1}}}, {"quantity": "the film's gap, in eV", "methods_and_checks": ["Single points, in VASP unless another code is named, on r²SCAN+rVV10 structures that the learned potential PET-MAD searched, at 0 K with static nuclei. One-shot HSE06 is HSE06's energy and levels on r²SCAN+rVV10's orbitals, without self-consistency. The crystals' ionisation energies in HSE06, one-shot or self-consistent, against 9 from photoemission on oxides and GaN: 7% off on average (our mark is 10%), and 3 are too large in size; the changes between them are 71% off (mark 50%), and 24 of 27 go the right way. This missed our marks. A search with twice the effort, from another seed, found a lower form, by over 0.02 J/m², in 3 of 34 films with an ending or moved ions that keep their phase. The largest gain was 0.09 J/m², or 8% of their mean surface energy. The records give the forms so found, but a film with no such start may have missed as much. With hydrogen on the faces, the levels depend on which of several nearly tied arrangements is lowest. In 33 of our first 94 watered films with several forms, those within 0.1 eV of each other differed by over 0.5 eV in the vacuum's step, and by up to 1.9 eV, or 30% of an ionisation energy. One-shot gaps are wider than self-consistent ones by 10% in TiO2, 32% in CeO2, and within 5% of them in our other compounds that had both."], "members": [{"member": "n = 1", "note": "It has left its phase, as it was cut, and its middle fits the monoclinic (P2₁/c) crystal.", "r²SCAN+rVV10": 3.36, "one-shot HSE06": 4.34, "HSE06": 4.24}, {"member": "n = 2", "note": "It has left its phase, as it was cut, and its middle fits the monoclinic (P2₁/c) crystal.", "r²SCAN+rVV10": 3.6, "one-shot HSE06": 4.45, "HSE06": 4.31}], "agreement": {"margin": 0.05, "all methods": {"on_each_member's_sign": {"agree": 2, "disagree": 0}, "on_each_pair's_order": {"agree": 1, "disagree": 0}}, "one-shot HSE06 against r²SCAN+rVV10": {"on_each_member's_sign": {"agree": 2, "disagree": 0}, "on_each_pair's_order": {"agree": 1, "disagree": 0}, "mean_difference": 0.915, "mean_absolute_difference_as_percent_of_the_mean_size": 26.3, "mean_absolute_difference_in_changes_between_members_as_percent_of_their_mean_size": 54.2}, "HSE06 against r²SCAN+rVV10": {"on_each_member's_sign": {"agree": 2, "disagree": 0}, "on_each_pair's_order": {"agree": 1, "disagree": 0}, "mean_difference": 0.795, "mean_absolute_difference_as_percent_of_the_mean_size": 22.8, "mean_absolute_difference_in_changes_between_members_as_percent_of_their_mean_size": 70.8}}}, {"quantity": "the vacuum's level beside the polarisation's negative face, over that beside its positive one, in eV", "methods_and_checks": ["Single points, in VASP unless another code is named, on r²SCAN+rVV10 structures that the learned potential PET-MAD searched, at 0 K with static nuclei. One-shot HSE06 is HSE06's energy and levels on r²SCAN+rVV10's orbitals, without self-consistency. It hasn't been checked against measurements. A search with twice the effort, from another seed, found a lower form, by over 0.02 J/m², in 3 of 34 films with an ending or moved ions that keep their phase. The largest gain was 0.09 J/m², or 8% of their mean surface energy. The records give the forms so found, but a film with no such start may have missed as much. With hydrogen on the faces, the levels depend on which of several nearly tied arrangements is lowest. In 33 of our first 94 watered films with several forms, those within 0.1 eV of each other differed by over 0.5 eV in the vacuum's step, and by up to 1.9 eV, or 30% of an ionisation energy."], "members": [{"member": "n = 1", "note": "It has left its phase, as it was cut, and its middle fits the monoclinic (P2₁/c) crystal.", "r²SCAN+rVV10": 0.0, "r²SCAN": 0.0, "PBEsol": 0.0, "LDA": 0.0}, {"member": "n = 2", "note": "It has left its phase, as it was cut, and its middle fits the monoclinic (P2₁/c) crystal.", "r²SCAN+rVV10": 0.0, "r²SCAN": 0.0, "PBEsol": 0.0, "LDA": 0.0}], "agreement": {"margin": 0.05, "all methods": {"on_each_member's_sign": {"agree": 0, "disagree": 0, "too_close_to_tell": 2}, "on_each_pair's_order": {"agree": 0, "disagree": 0, "too_close_to_tell": 1}}, "r²SCAN against r²SCAN+rVV10": {"on_each_member's_sign": {"agree": 0, "disagree": 0, "too_close_to_tell": 2}, "on_each_pair's_order": {"agree": 0, "disagree": 0, "too_close_to_tell": 1}, "mean_difference": 0.0, "mean_absolute_difference_as_percent_of_the_mean_size": null, "mean_absolute_difference_in_changes_between_members_as_percent_of_their_mean_size": null}, "PBEsol against r²SCAN+rVV10": {"on_each_member's_sign": {"agree": 0, "disagree": 0, "too_close_to_tell": 2}, "on_each_pair's_order": {"agree": 0, "disagree": 0, "too_close_to_tell": 1}, "mean_difference": 0.0, "mean_absolute_difference_as_percent_of_the_mean_size": null, "mean_absolute_difference_in_changes_between_members_as_percent_of_their_mean_size": null}, "LDA against r²SCAN+rVV10": {"on_each_member's_sign": {"agree": 0, "disagree": 0, "too_close_to_tell": 2}, "on_each_pair's_order": {"agree": 0, "disagree": 0, "too_close_to_tell": 1}, "mean_difference": 0.0, "mean_absolute_difference_as_percent_of_the_mean_size": null, "mean_absolute_difference_in_changes_between_members_as_percent_of_their_mean_size": null}}}]}